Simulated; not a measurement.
{"formula": "Sc5Mg4Pd2", "space_group": "Pbam", "property": "relaxed structure and formation energy", "method": {"name": "r²SCAN", "program": "dft", "known_error": "On alloys and other crystals with few anions or none in our tests, it missed measured formation enthalpies by 0.05 eV per atom and volumes by 1.5% on average. Its competing phases and elements may have used any of our builds. Put on one zero, their energies agreed within 0.13 meV per atom in nine of ten, but about one magnetic run in fifty ended in another state."}, "notes": ["A learned potential took the relaxation's first steps, and DFT finished it. No distortion of lower symmetry was looked for, except any that an order of spins or orbitals brings, so the crystal may be unstable against one.", "The hull is built from a list of measured and predicted phases of these elements, in the same method. Most of those were relaxed by a learned potential and then loosely by DFT, which in a few left the potential's cell as it was.", "In our tests the cohesive energies of 22 transition metals missed by 0.4 eV per atom on average, and a compound carries its elements' errors in proportion.", "The states at the Fermi level are averaged over about 0.1 eV.", "A label such as Sc1 counts that element's sites, in the structure's order.", "The formation energy is relative to hcp Sc (ferromagnetic in r²SCAN, unlike the real metal; the moments lower that metal by about 40 meV per Sc atom), hcp Mg and fcc Pd (ferromagnetic in r²SCAN, unlike the real metal; the moments lower that metal by about 10 meV per Pd atom).", "Our list of phases has no other structure of this formula, so none was compared."], "values": {"formation_energy_eV_per_atom": -0.387, "energy_above_hull_meV_per_atom": 0, "cohesive_energy_eV_per_atom": 3.59, "band_gap_eV": 0.0, "states_at_fermi_level_per_eV_per_atom": 0.9, "unenhanced_sommerfeld_coefficient_mJ_per_K2_per_mol_of_atoms": 2.11, "density_g_per_cm3": 3.77, "volume_Å3_per_atom": 21.4, "magnetic_order": "none", "dimensions_of_bonding": 3, "is_polar": false, "nearest_neighbours_Å": {"Sc–Pd": 2.68, "Mg–Pd": 2.9, "Sc–Mg": 3.1}, "neighbours": {"Sc1": "8 Mg (4 at 3.12 and 4 at 3.20 Å) and 4 Sc (2 at 3.27 and 2 at 3.35 Å) [cuboctahedron]", "Sc2": "2 Pd at 2.68 Å (77° apart), 6 Mg (2 at 3.10, 2 at 3.19 and 2 at 3.25 Å) and 5 Sc (1 at 3.27, 2 at 3.35 and 2 at 3.65 Å)", "Sc3": "4 Pd (2 at 2.81 and 2 at 2.82 Å), 6 Mg (2 at 3.18, 2 at 3.24 and 2 at 3.29 Å) and 3 Sc (2 at 3.35 and 1 at 3.65 Å)", "Mg1": "2 Pd at 2.90 and 3.21 Å, 3 Mg (1 at 3.15 and 2 at 3.35 Å) and 8 Sc at 3.18 to 3.29 Å", "Mg2": "1 Pd at 3.01 Å, 8 Sc at 3.10 to 3.25 Å and 3 Mg (1 at 3.15 and 2 at 3.35 Å) [anticuboctahedron]", "Pd": "6 Sc (2 at 2.68, 2 at 2.81 and 2 at 2.82 Å) and 3 Mg (1 at 2.90, 1 at 3.01 and 1 at 3.21 Å)"}, "shortest_distances_of_other_pairs_Å": {"Pd–Pd": 3.35}, "lowest_mixture_of_other_formulas": [{"formula": "Sc11Mg9Pd4", "space_group": "Cmmm", "share_of_atoms": 0.831, "formation_energy_eV_per_atom": -0.356, "structure_is_by_analogy": true}, {"formula": "Sc2Pd", "space_group": "Fd-3m", "share_of_atoms": 0.091, "formation_energy_eV_per_atom": -0.662, "structure_is_from": "the Materials Project"}, {"formula": "ScMg4Pd", "space_group": "Cmmm", "share_of_atoms": 0.078, "formation_energy_eV_per_atom": -0.326, "structure_is_by_analogy": true}], "energy_above_that_mixture_meV_per_atom": -6}, "structure": {"cell": {"a": 7.83, "b": 17.969, "c": 3.346}, "sites": [["Sc", "2a", 0, 0, 0], ["Sc", "4g", 0.1296, 0.4156, 0], ["Sc", "4g", 0.2342, 0.7214, 0], ["Mg", "4h", 0.057, 0.8503, 0.5], ["Mg", "4h", 0.2011, 0.5678, 0.5], ["Pd", "4h", 0.0475, 0.3044, 0.5]], "relaxed_in": "r²SCAN", "before_relaxation": {"source": "a guess, made by putting other elements into another crystal's structure, and relaxing or resizing it with learned potentials", "space_group": "Pbam", "cell": {"a": 7.877, "b": 17.659, "c": 3.405}, "sites": [["Sc", "2a", 0, 0, 0], ["Sc", "4g", 0.1238, 0.4142, 0], ["Sc", "4g", 0.2467, 0.7205, 0], ["Mg", "4h", 0.0682, 0.8506, 0.5], ["Mg", "4h", 0.2016, 0.5654, 0.5], ["Pd", "4h", 0.037, 0.3033, 0.5]]}}, "notes_on_the_results": {"notes": ["No lower state came from starting with parallel or opposed spins."]}, "run_times": {"relaxation_and_ground_state": ["The learned potential PET-MAD, first guess at the structure, which DFT may not use (22 atoms): 14 s on 4 vCPUs (Intel Xeon).", "r²SCAN single point, 4 runs (22 atoms): from 24 s (80 k-points, light settings) to 56 s (20 k-points, spin-polarised) on 4 vCPUs (AMD EPYC), summing to 2.3 min.", "r²SCAN single point, 18 runs: from 14 s (22 atoms, 72 k-points, spin-polarised, light settings) to 67 s (44 atoms, 40 k-points, spin-polarised, light settings) on 16 vCPUs, summing to 7.9 min.", "r²SCAN relaxation (22 atoms, 96 k-points, 6 steps): 27 s on 16 vCPUs (AMD EPYC).", "r²SCAN single point with band energies (22 atoms, 108 k-points, bands at 126 k-points): 32 s on 16 vCPUs (AMD EPYC).", "Together these used 2.5 vCPU-hours."]}}